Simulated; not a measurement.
{"formula": "LaPt7Sb2P2", "space_group": "I4/mmm", "property": "plasma frequency and Fermi velocity", "method": {"name": "r²SCAN", "program": "The DFT code and BoltzTraP2 26.3.1", "known_error": "In our tests on 28 metals, its plasma frequencies missed the measured ones by 13% in the median and were mostly too high, most of all in the magnets Fe and FeSn, at 1.7 and 2.6 times the measured."}, "notes": ["BoltzTraP2 interpolated the bands from 1419 irreducible k-points. The sums over the Fermi surface are at 300 K, without spin–orbit coupling. The plasma frequency is Drude's, unscreened. All electrons are taken to have one mean free path λ, which isn't calculated. Correlations that make electrons heavier are left out."], "values": {"plasma_frequency_eV": 3.91, "rms_fermi_velocity_1e5_m_per_s": 5.89, "resistivity_times_mean_free_path_1e-16_ohm_m2": 20.6, "lowest_plasma_frequency_eV": 3.39, "highest_plasma_frequency_eV": 4.14, "resistivity_times_mean_free_path_along_best_axis_1e-16_ohm_m2": 18.2, "resistivity_times_mean_free_path_along_worst_axis_1e-16_ohm_m2": 27.9}, "structure": {"cell": {"a": 3.978, "c": 29.834}, "sites": [["La", "2a", 0, 0, 0], ["Pt", "2b", 0, 0, 0.5], ["Pt", "4e", 0, 0, 0.3019], ["Pt", "8g", 0, 0.5, 0.0794], ["Sb", "4e", 0, 0, 0.2121], ["P", "4e", 0, 0, 0.3786]], "relaxed_in": "r²SCAN", "starting_structure": "a calculated one from the Alexandria database"}, "ground_state": {"method": "r²SCAN", "program": "dft", "energy_above_hull_meV_per_atom": 122, "magnetic_order": "none"}, "notes_on_the_results": {"notes": ["The plasma frequency is 4.14 eV in the ab plane and 3.39 along c, with a root mean square of 3.91. On their own k-mesh, these sums have 0.33 states per eV and atom at the Fermi level.", "The resistivity times λ is 18.2 × 10⁻¹⁶ Ω m² in the ab plane and 27.9 along c, with a harmonic mean of 20.6."]}, "run_times": {"this_property": ["r²SCAN single point with band energies (12 atoms, 200 k-points, bands at 40 k-points): 39 s on 4 vCPUs (Intel Xeon).", "r²SCAN single point with band energies, 9 runs (12 atoms, 200 k-points): from 13 s (bands at 119 k-points) to 71 s (bands at 320 k-points) on 16 vCPUs (Intel Xeon), summing to 5.5 min.", "BoltzTraP2, band interpolation and Boltzmann transport, 5 runs (12 atoms): from 4 s (8 bands, 40 irreducible k-points) to 15 s (9 bands, 1,419 irreducible k-points) on 4 vCPUs (Intel Xeon), summing to 42 s.", "Together these used 94 vCPU-minutes."]}}